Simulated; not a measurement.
{"formula": "MgTa4Pt5", "space_group": "P4/mmm", "property": "optical response and colour of a metal", "method": {"name": "r²SCAN", "program": "dft", "known_error": "In our tests on 21 metals, its reflectance near 633 nm missed the measured one by 4 percentage points in the median, but by 19 to 28 in copper, TiN and AuAl₂, and in an earlier test by 38 in VN."}, "notes": ["The spectrum is that of independent particles, without local fields or spin–orbit coupling. The free electrons' damping isn't calculated, but taken as 0.1 eV. The transitions between bands are smeared by 0.1 eV, and their lifetimes, which would smooth peaks and dips, are left out.", "A reflectance is a flat surface's at normal incidence, and the colour is that of its mirror reflection in daylight. They and ε are means over polarisations. The film is free-standing and has that mean ε, and the sunlight is AM1.5G. The sphere is far smaller than the wavelength, and a value for a range is a mean over photon energy.", "The lowest plasmon is taken as the first energy at which ε₁ rises through zero with an ε₂ under 2, or under 5 if that zero is sharp. The strongest peak of energy loss can lie far higher. Over 8 eV ε₁ often grazes zero, so the plasmon can be many eV wide, and another zero could have counted. Its energy hasn't been tested against measurement."], "structure": {"cell": {"a": 2.829, "c": 19.987}, "sites": [["Mg", "1a", 0, 0, 0], ["Ta", "2g", 0, 0, 0.1943], ["Ta", "2g", 0, 0, 0.3983], ["Pt", "1d", 0.5, 0.5, 0.5], ["Pt", "2h", 0.5, 0.5, 0.0964], ["Pt", "2h", 0.5, 0.5, 0.296]], "relaxed_in": "r²SCAN", "starting_structure": "a calculated one from the Alexandria database"}, "values": {"unscreened_plasma_energy_of_free_electrons_eV": 5.34, "least_unscreened_plasma_energy_over_polarisations_eV": 3.48, "polarisation_of_plasmon_and_onset": "across c", "lowest_plasmon_eV": 14.68, "interband_onset_eV": null, "reflectance_percent": {"450 nm": 56, "550 nm": 59, "633 nm": 63, "650 nm": 64}, "permittivity_at_633_nm": {"ε1": -6.7, "ε2": 26}, "interband_ε2": {"0.5 eV": 65, "0.75 eV": 38, "1 eV": 40, "1.25 eV": 37, "1.5 eV": 33, "2 eV": 25, "3 eV": 12, "5 eV": 10}, "plasmonic_quality_−ε1/ε2_at_633_nm": 0.25, "colour_CIELAB": {"L*": 82, "a*": 1, "b*": 4, "C*": 4}, "sunlight_absorbed_by_an_opaque_piece_percent": 36, "daylight_through_a_10_nm_film_percent": 19, "width_of_hyperbolic_range_eV": 0.0, "absorption_of_a_small_sphere_in_water_um2_per_um3": {"400 to 700 nm": 15, "700 to 1350 nm": 3.9}, "mean_interband_ε2_from_800_to_2500_nm": 40}, "ground_state": {"method": "r²SCAN", "program": "dft", "energy_above_hull_meV_per_atom": 5, "magnetic_order": "none"}, "notes_on_the_results": {"notes": ["The free electrons' plasma energy is 5.34 eV (6.1 across c and 3.5 along c). The plasmon is given for light polarised across c, where the crystal conducts best. That polarisation's ε₁ first rises through zero at 1.48 eV, but with an ε₂ of 36 that is too damped to count as a plasmon. The lowest zero that is sharp, or has little loss, is the plasmon at 14.68 eV.", "For light polarised across c, the ε₂ of the transitions between bands is already over 1 at 0.3 eV, the lowest energy that is looked at, so no onset is given. A clear window, in which it stays under 1 just above the plasmon, is looked for only where the plasmon lies under 5 eV.", "At 633 nm, depending on the polarisation, it reflects 65% across c and 61% along c, a contrast of 4 points.", "The absorption of a small sphere of it in water has no strong, clear peak between 0.5 and 5 eV, but rises to 42 μm² per μm³ by 5 eV. The sphere's plasmon needs ε₁ near −3.5 and a small ε₂.", "From 3.67 eV to 6.03 eV, ε₁ is negative for one polarisation and positive for another, and that is the widest of several such stretches. But to count as hyperbolic it has to be larger in size than ε₂ in both, and no such range is 0.05 eV wide. Within that stretch it comes nearest at 5.58 eV, where ε is −2.9 + 9.5i across c and 4.0 + 13i along c."]}, "run_times": {"this_property": ["r²SCAN single point with independent-particle optics (10 atoms, 484 k-points, 242-point k-mesh for the optics, 173 bands, k·p interpolation between the k-points): 2.9 min on 4 vCPUs (AMD EPYC)."]}}